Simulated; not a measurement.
{"formula": "CeCdAsO", "space_group": "P4/nmm", "property": "a calculation that gave no result", "of": {"calculation": "harmonic phonons", "settings": {"functional": "r2SCAN"}}, "method": {"name": "harmonic phonons, for the crystal as relaxed in r²SCAN", "program": "dft"}, "notes": ["The remaining notes are on the crystal's structure and ground state.", "r²SCAN leaves the 4f electron of trivalent Ce at the Fermi level, which can make an insulator a metal. A partly filled 4f shell has several states in r²SCAN, and a calculation can end in one that is up to 0.1 eV per atom above the lowest.", "Beside the open 4f shell of trivalent Ce, Eu or Yb, the gap in r²SCAN usually opens at the 4f levels, and was 4 to 8 times too narrow in our tests on five oxides.", "r²SCAN can choose the wrong magnetic order, or give one to a crystal that really has none."], "caution": "The crystal's structure or ground state is in some doubt; see the notes after the results.", "structure": {"origin_choice": 2, "cell": {"a": 4.194, "c": 9.238}, "sites": [["Ce", "2c", 0.25, 0.25, 0.3769], ["Cd", "2a", 0.75, 0.25, 0], ["As", "2c", 0.25, 0.25, 0.8061], ["O", "2b", 0.75, 0.25, 0.5]], "relaxed_in": "r²SCAN", "starting_structure": "a measured one from the Crystallography Open Database"}, "ground_state": {"method": "r²SCAN", "program": "dft", "energy_above_hull_meV_per_atom": 0, "magnetic_order": "antiferromagnetic", "kind_of_order_is_decided_in_this_method": false}, "notes_on_the_results": {"notes": ["It was stopped before it finished.", "The remaining notes are on the crystal's structure and ground state.", "The magnetic order is undecided, since the states that were compared may fill their orbitals differently.", "In its magnetic order, a distortion strains the crystal by up to 0.2% and shifts atoms by up to 0.03 Å, which is averaged out in the structure that is given."]}, "run_times": {"this_calculation": ["r²SCAN single point, 17 runs (16 atoms, 192 k-points, spin-polarised): 4.9 to 34 min each on 16 vCPUs (AMD EPYC), summing to 4.9 h.", "r²SCAN single point, 44 runs (spin-polarised): from 20 min (16 atoms, 192 k-points) to 4.1 h (32 atoms, 96 k-points) on 32 vCPUs, summing to 67 h.", "r²SCAN single point, with its SCF unconverged, 95 runs (spin-polarised): from 8.1 min (16 atoms, 192 k-points) to 2.2 h (32 atoms, 96 k-points) on 16 vCPUs, summing to 77 h.", "PBEsol+U single point, 4 runs (16 atoms, spin-polarised): from 29 s (16 k-points, light settings) to 68 s (36 k-points) on 4 vCPUs (AMD EPYC), summing to 3.1 min.", "PBEsol+U single point, 2 runs (16 atoms, spin-polarised): 2.0 min (36 k-points) and 3.0 min (126 k-points) on 16 vCPUs (AMD EPYC).", "PBEsol+U search for the lowest filling of the orbitals, 2 runs (16 atoms, 8 k-points, spin-polarised, light settings): 2.5 to 3.1 min each on 4 vCPUs (AMD EPYC).", "PBEsol+U relaxation (16 atoms, 72 k-points, spin-polarised, 9 steps): 3.8 min on 16 vCPUs (AMD EPYC).", "PBEsol+U single point with band energies, 2 runs (16 atoms, 126 k-points, spin-polarised): 23 s (bands at 5 k-points) and 53 s (bands at 92 k-points) on 16 vCPUs (AMD EPYC).", "PBEsol+U DFPT permittivity and Born charges with their ground state (16 atoms, 72 k-points, 144-point k-mesh for the field's response in a reduced basis, spin-polarised): 20 min on 16 vCPUs (AMD EPYC).", "PBEsol+U DFPT permittivity and Born charges with their ground state (16 atoms, 300 k-points, spin-polarised): 43 min on 32 vCPUs (Intel Xeon).", "Together these used 3496 vCPU-hours."]}}